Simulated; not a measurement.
{"formula": "CsLaHgCl6", "space_group": "P-31c", "property": "orbital make-up of the electronic states", "method": {"name": "r²SCAN+rVV10, with Löwdin's projections of the states", "program": "our DFT code", "known_error": "In our tests on 61 crystals, our DFT code and VASP agreed within 0.05 eV on a centre and 1 point on a share nine times in ten, but another choice of orbitals often changes a share by 10 to 60% of itself, and typically moves a centre by 0.1 eV, or by 0.3 for an early metal's d and 0.7 for a metal's p."}, "notes": ["Our DFT code projects the states on free atoms' orbitals, made orthogonal by Löwdin's method, and our own script averages over energy, so counts and shares are approximate.", "A shell's centre is the mean energy of the middle 80% of its filled states, over all its element's atoms, and its marks are the means around their 10% and 90% points. Its count includes its share of the bonds, so a formally empty shell has one too.", "Energies are from the valence-band top, and states are counted down to −12 eV, or −17 for Cs 5p, La 5d, Hg 5d and Cl 3p. A shell may have gaps between its marks, so its centre is a mean and needn't be a level. Weight in a distant band can pull a mark far out, and the centre too.", "The shares of the highest filled and the lowest empty state are means over any states that are degenerate with them. Those within 0.3 eV can differ, since a flatter band nearby can outweigh that state.", "The empty d shell of Cs isn't projected on, so the other atoms' shares take in part of that weight.", "The d shell of La is wide enough to take in part of the neighbours' states, so its weight in the filled states can be too high.", "The f shell of La is empty in the free atom, so its count is mixed in from other states, and its weight in the filled states depends much on the projection.", "r²SCAN puts the empty f levels of La too low, so their share of the lowest empty states can be too high.", "These states are calculated without spin–orbit coupling, which would split Cs 5p and Hg 5d.", "The remaining notes are on the crystal's structure and ground state.", "The gap of a halide in r²SCAN+rVV10 is typically 25 to 35% too narrow, by our tests."], "caution": "Some of these results are doubtful; see the notes after them.", "values": {"filled_shells": {"Cs 5p": {"electrons_per_atom": 6.0, "centre_eV": -5.88, "lower_mark_eV": -5.9, "upper_mark_eV": -5.6}, "La 5d": {"electrons_per_atom": 1.5, "centre_eV": null, "lower_mark_eV": null, "upper_mark_eV": -1.0}, "La 4f": {"electrons_per_atom": 0.2, "centre_eV": -0.9, "lower_mark_eV": -1.8, "upper_mark_eV": -0.5}, "Hg 5d": {"electrons_per_atom": 10.0, "centre_eV": -4.83, "lower_mark_eV": -5.1, "upper_mark_eV": -3.1}, "Cl 3p": {"electrons_per_atom": 5.6, "centre_eV": -1.21, "lower_mark_eV": -2.7, "upper_mark_eV": -0.4}}, "shares_within_0.3_eV_of_the_valence_band_top_percent": {"Cl 3p": 85, "Hg 5d": 13, "La 5d": 1, "the rest": 2}, "shares_within_0.3_eV_of_the_conduction_band_bottom_percent": {"Cl 3p": 25, "La 5d": 10, "La 4f": 3, "the rest": 63}, "shares_of_the_highest_filled_state_percent": {"Cl 3p": 86, "Hg 5d": 12, "the rest": 1}, "shares_of_the_lowest_empty_state_percent": {"Cl 3p": 20, "La 5d": 9, "La 4f": 2, "the rest": 69}}, "structure": {"cell": {"a": 7.12, "c": 14.842}, "sites": [["Cs", "2b", 0, 0, 0], ["La", "2c", "1/3", "2/3", 0.25], ["Hg", "2d", "2/3", "1/3", 0.25], ["Cl", "12i", 0.012, 0.3857, 0.6423]], "relaxed_in": "r²SCAN+rVV10", "starting_structure": "a calculated one from the Alexandria database"}, "ground_state": {"method": "r²SCAN+rVV10", "program": "our DFT code", "energy_above_hull_meV_per_atom": 107, "magnetic_order": "none"}, "notes_on_the_results": {"notes": ["Part of La 5d lies far down, among the s bands, which pull its lower mark down to −13.6 eV, and can pull its centre too, which comes out at −3.44 eV, so neither is given as a value.", "The highest energy at which Cs 5p holds most of the states is −5.84 eV, and the next band begins 0.75 eV above that.", "The rest of the states lies in shells that aren't named, such as most elements' outer s, or in no orbital, as between the atoms. At the conduction-band bottom it is so large that the named shells are a poor description. Most metals' empty p shells aren't projected on, so their neighbours' counts and shares take in part of that weight."]}, "run_times": {"this_property": ["Our DFT code, r²SCAN+rVV10 single point with density of states (18 atoms, 48 k-points, 324-point k-mesh for the density of states): 47 s on 16 vCPUs (Intel Xeon)."]}}